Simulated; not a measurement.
{"film": "amorphous In–Ga oxide (In:Ga = 1:5)", "defect": "one added H", "method": "Plane-wave PAW DFT in VASP 6.6.1, with the potentials In_d, Ga_d_GW, Zn, O and H, at 450 eV, in a periodic amorphous cell of about 72 metal atoms, made self-consistent at the one k-point (¼, ¼, ¼). Each run begins with a rough one in PBEsol, which in a charged cell gives a BRMIX warning, as it starts from neutral atoms. Every run is a single point at a structure that r²SCAN relaxed in our DFT code, in a cell that a learned potential had quenched. A defect's structure is a minimum from a search about one site. It needn't be the lowest there, nor its charge the stable one. The cell has one defect for about 100 O, and a uniform background cancels any charge. Its O are matched to the perfect film's by the least movement, which also names any vacant site, and a distance from the defect is from the nearest of that site and its H. r²SCAN and LAK are meta-GGAs, and HSE06 is a screened hybrid. A shift is a core electron's binding energy, as XPS sees it, less its element's mean in the perfect cell. An initial-state shift has no hole, and is that of the depth of r²SCAN's 1s level, for the metals too. A shift with the hole comes from the cost in total energy of taking an electron from one atom's O 1s, In 3d, Ga 2p or Zn 2p shell and out of the cell, while the valence electrons relax, without spin, and the atoms and the other core electrons are held. That cost less the 1s level's depth is set against its mean over eight O, or two atoms of that metal, drawn at random from the perfect cell, and the difference is added to the initial-state shift. A defect's cell is aligned with the perfect one on the levels of the half of the atoms that lie furthest from the defect. The atoms described are any hydroxyl's O, the nearest metal to any H on metal and, where electrons are trapped, the nearby metal or pair of metals whose spheres gain most s electrons in r²SCAN. Beside an H, those must also match the metals that hold the electrons in our DFT code. If that leaves no O or no metal, the most changed one is added, which is that within 4 Å whose 1s level the defect moves most, up or down. In, Ga and Zn count as bonded to O within 2.65, 2.35 and 2.5 Å, and to H within 2.45, 2.2 and 2.25, and H to O within 1.3.", "film's_making": "The film is modelled by 8 cubic, periodic and stoichiometric cells of 180 atoms, with no surface and no hydrogen of their own. A learned potential cooled each from a melt, at 10 K/ps from 1,900 to 700 K, at no pressure. r²SCAN relaxed the cells to zero pressure, though a cube keeps a shear stress of about 1 GPa, and aged them: it put a vacancy (neutral, and +2) or a proton at each O, or a hydride beside each metal atom, relaxed, undid that and relaxed again, and kept any form that was over 0.04 eV lower with no O–O or metal–metal bond. A wider search can still find lower ones. A sputtered or ALD film isn't made so, and its structure may differ.", "known_errors": "An initial-state shift can have the wrong sign beside a defect: in our first 450 or so defects, r²SCAN's hole added 0.4 to 1.0 eV at a hydroxyl, and took 0.3 to 1.0 eV from a metal with trapped electrons, 0.2 ± 0.1 from a hydride's metal and 0.1 ± 0.2 from an O beside a vacancy. Beside a charged defect that was alone, with no free carriers, the shifts would be roughly 0.2 eV higher for each positive charge and lower for each negative one, which can be 100% of them, and that isn't added. The few drawn atoms leave the zero of the shifts with a hole unsure by about 0.04 eV, or 8% of a shift of 0.5 eV. In five defects' cells, a cutoff of 600 eV or four k-points moved r²SCAN's shifts by at most 0.01 eV, or 2% of their mean size. Between gases, such shifts were within about 5% of those of PySCF with all electrons, though each metal had only two or three gases. No larger cell was tried, and no second code has repeated a film.", "lab_check": "Against hydroxyls' measured O 1s shifts in eight crystalline hydroxides and oxyhydroxides, r²SCAN's were 14% (0.16 eV) off on average, mostly too small, which passes our bar of 25%. LAK's and HSE06's were 12% off. In amorphous InGaZnO₄, ZnGa₂O₄ and ZnAl₂O₄, seven separations of O 1s from a metal's line, less the same in that metal's own oxide, were 92% (0.23 eV) off in r²SCAN, which misses that bar, though the sources themselves scatter by 0.1 to 0.3 eV. The shifts of metal–metal bonds in GaSe and InSe had the right sign and were 33% too small, but are too few for a test. No shift at a vacancy or a hydride was checked.", "series": "XPS shifts: added H atoms in amorphous In–Ga oxide (In:Ga = 1:5)", "cell": {"name": "cell 5, site 128", "atoms_with_no_defect": "In12 Ga60 O108", "side_Å": 12.96, "film's_density_g/cm³": 5.5}, "charge": "−1", "hydrogen_is": "H on metal", "atoms_within_4_Å_of_the_defect_or_described_below,_by_their_numbers_in_this_cell,_xyz_in_Å": "H 180: 0.00 0.00 0.00; In 3: 0.50 1.12 1.30; In 2: -1.69 0.22 -0.97; O 122: -1.56 -1.68 0.04; O 74: 1.87 1.39 -0.76; O 176: -1.17 0.37 2.29; O 73: 1.86 -1.85 -0.20; O 128: -0.38 0.14 -2.63; O 152: -1.22 2.37 -0.43; Ga 71: -1.47 -1.45 1.84; Ga 26: 1.30 0.80 -2.36; O 116: 2.10 -0.19 2.01; In 1: 3.20 0.03 0.18; O 175: 1.01 3.06 1.15; O 91: -3.34 0.74 0.15; Ga 32: 1.52 -2.80 1.31; O 89: 0.01 -2.52 2.39; Ga 17: 1.86 -2.28 -1.99; O 161: 2.39 -0.67 -2.63; In 0: -1.36 -3.31 -1.34; O 151: 0.23 -2.84 -2.60; Ga 37: -2.88 2.58 0.42", "about_this_form": ["This form came from a search for H on metal, which usually isn't the lowest at this charge: in r²SCAN a hydroxyl beside a metal–metal bond is often lower.", "The film doesn't go back once this defect is undone, so its changes include a lasting rearrangement."], "atoms": [{"line": "O 1s of atom 175", "is": "the most changed O within 4 Å", "neighbours_(and_how_many_O_each_metal_has)": "Ga at 1.93 Å (5 O), In at 2.02 Å (4 O), In at 2.11 Å (5 O)", "from_the_defect_Å": 3.42, "in_the_perfect_film": "Ga at 1.93 Å (5 O), Ga at 2.00 Å (5 O), In at 2.13 Å (5 O), In at 2.21 Å (5 O)", "moved_from_there_Å": 0.1, "initial-state_shift_in_r²SCAN_eV": -0.33, "of_which_the_change_from_the_perfect_film_eV": -0.63, "shift_with_the_hole_eV": {"r²SCAN": -0.59, "LAK": -0.62, "HSE06": -0.58}}, {"line": "In 3d of atom 3", "is": "the nearest metal to an H on metal", "neighbours": "O at 2.02, 2.08, 2.18 and 2.49 Å; H at 1.78 Å; nearest metal In at 3.12 Å", "from_the_defect_Å": 1.78, "in_the_perfect_film": "O at 2.04, 2.13, 2.19, 2.21 and 2.23 Å; nearest metal In at 3.15 Å", "moved_from_there_Å": 0.23, "initial-state_shift_in_r²SCAN_eV": 0.22, "of_which_the_change_from_the_perfect_film_eV": -0.34, "shift_with_the_hole_eV": {"r²SCAN": 0.03, "LAK": 0.01, "HSE06": 0.04}}], "other_atoms_within_4_Å": {"columns": "the atom (and its neighbours), its distance from the defect in Å, its initial-state shift in r²SCAN, and the change in that from the perfect film, in eV", "rows": ["In 2 (5 O and 1 H, was 6 O) 1.96 0.06 0.00", "O 122 (In2Ga) 2.29 -0.23 -0.19", "O 74 (In2Ga2) 2.45 0.06 -0.38", "O 176 (InGa2) 2.60 0.11 0.11", "O 73 (InGa2) 2.63 0.25 0.12", "O 128 (InGa2) 2.67 0.12 0.35", "O 152 (InGa2, was In2Ga2) 2.70 -0.53 -0.25", "Ga 71 (4 O, was 5 O) 2.77 -0.02 -0.10", "Ga 26 (4 O) 2.81 0.03 -0.02", "O 116 (In2Ga) 2.91 -0.27 -0.01", "In 1 (5 O) 3.20 0.18 0.09", "O 91 (InGa2) 3.43 -0.52 -0.24", "Ga 32 (4 O) 3.45 0.22 0.13", "O 89 (Ga3) 3.47 0.57 0.16", "Ga 17 (4 O) 3.55 0.04 0.14", "O 161 (InGa2) 3.62 0.32 0.03", "In 0 (5 O) 3.82 0.34 -0.07", "O 151 (InGa2) 3.86 0.79 0.24", "Ga 37 (5 O) 3.89 -0.39 -0.20"]}, "initial-state_shifts_in_r²SCAN_of_the_cell's_108_O": {"mean_change_from_the_perfect_film_of_the_12_within_4_Å_eV": -0.06, "greatest_eV": {"here": 0.95, "at_the_same_sites_in_the_perfect_film": 0.7}, "number_over_+0.8_eV": {"here": 2, "at_the_same_sites_in_the_perfect_film": 0}}, "rough_addition_to_the_shifts_beside_the_defect_if_it_were_alone,_with_no_background_or_free_carriers,_as_a_point_charge_in_the_film's_calculated_static_permittivity_eV": -0.22, "mean_seconds_for_one_hole_on_16_vCPUs,_with_the_last_two_starting_from_r²SCAN's_orbitals": {"the start in PBEsol": 295, "r²SCAN": 407, "LAK": 520, "HSE06": 3002}, "run_times": ["r²SCAN ground state, with core levels and field gradients, in VASP, 2 runs (180 to 181 atoms): 618 to 736 s each on 16 vCPUs (AMD EPYC).", "single points with a core hole in r²SCAN, then LAK, then HSE06, in VASP, 2 runs (181 atoms): 3,884 to 4,569 s each on 16 vCPUs (Intel Xeon).", "LAK ground state, with core levels and field gradients, in VASP (181 atoms): 1,179 s on 16 vCPUs (AMD EPYC).", "HSE06 ground state, with core levels and field gradients, in VASP (181 atoms): 3,311 s on 16 vCPUs (AMD EPYC)."]}